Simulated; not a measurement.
{"formula": "C10H12CdN2O8S2", "space_group": "P2_1/c", "property": "Bader charges", "method": {"name": "r²SCAN+rVV10, with Bader's analysis of the density", "program": "our DFT code", "known_error": "In our tests on over 100 crystals, our DFT code's and VASP's mean charges of an element differed by 0.01 e in the median, and by about 0.3 e at most, in perchlorates, where our DFT code's match a calculation with all the electrons."}, "notes": ["Sites are numbered by element in the order of the structure's list, and are given only where an element's atoms differ by 0.05 e or more.", "A Bader charge is not an oxidation state: in a salt it's usually smaller, and in an alloy it also counts how the atoms share the space.", "Our own script averages the atoms' charges, and gives any maximum of the density on a bond between two like atoms of a non-metal or metalloid to those atoms.", "The remaining notes are on the crystal's structure and ground state.", "The gap in r²SCAN+rVV10 is typically 20 to 30% too narrow, by our tests."], "structure": {"cell": {"a": 7.766, "b": 13.071, "c": 6.993, "beta": 95.41}, "sites": [["N", "4e", 0.2003, 0.1229, 0.1143], ["H", "4e", 0.0274, 0.2416, 0.057], ["H", "4e", 0.1237, 0.6644, 0.7327], ["H", "4e", 0.1531, 0.5726, 0.873], ["H", "4e", 0.2439, 0.1212, 0.6346], ["H", "4e", 0.3906, 0.0146, 0.179], ["H", "4e", 0.4488, 0.6717, 0.7635], ["Cd", "2a", 0, 0, 0], ["C", "4e", 0.1605, 0.2228, 0.1031], ["C", "4e", 0.2819, 0.2008, 0.6462], ["C", "4e", 0.363, 0.0958, 0.1706], ["C", "4e", 0.4515, 0.2286, 0.7026], ["C", "4e", 0.4916, 0.168, 0.2155], ["O", "4e", 0.0752, 0.5982, 0.7651], ["O", "4e", 0.1971, 0.7167, 0.1508], ["O", "4e", 0.2382, 0.582, 0.394], ["O", "4e", 0.306, 0.5494, 0.0667], ["S", "4e", 0.2943, 0.6261, 0.2171]], "relaxed_in": "r²SCAN+rVV10", "starting_structure": "a measured one from the Crystallography Open Database"}, "values": {"mean_charges_e": {"N": -1.33, "H": 0.29, "Cd": 1.4, "C": 0.18, "O": -1.37, "S": 3.43}, "charges_of_unlike_sites_e": {"H1": 0.13, "H2": 0.64, "H3": 0.64, "H4": 0.14, "H5": 0.11, "H6": 0.1, "C1": 0.52, "C2": 0.0, "C3": 0.58, "C4": -0.01, "C5": -0.18, "O1": -1.25, "O2": -1.41, "O3": -1.4, "O4": -1.4}, "mean_basin_volumes_Å3": {"N": 14.4, "H": 4.4, "Cd": 14.9, "C": 10.3, "O": 17.3, "S": 5.1}}, "ground_state": {"method": "r²SCAN+rVV10", "program": "our DFT code", "energy_above_hull_meV_per_atom": 209, "magnetic_order": "none"}, "notes_on_the_results": {"notes": ["The remaining notes are on the crystal's structure and ground state.", "Its volume ends 5% smaller than in the measured structure from which it began. The calculation leaves out thermal and zero-point expansion."]}, "run_times": {"this_property": ["Our DFT code, r²SCAN+rVV10 single point with Bader charges (70 atoms, 60 k-points): 52 s on 16 vCPUs (AMD EPYC)."]}}